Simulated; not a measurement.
{"formula": "CoGeTe", "space_group": "Pbca", "property": "orbital make-up of the electronic states", "method": {"name": "r²SCAN, with Löwdin's projections of the states", "program": "our DFT code", "known_error": "In our tests on 61 crystals, our DFT code and VASP agreed within 0.05 eV on a centre and 1 point on a share nine times in ten, but another choice of orbitals often changes a share by 10 to 60% of itself, and typically moves a centre by 0.1 eV, or by 0.3 for an early metal's d and 0.7 for a metal's p."}, "notes": ["Our DFT code projects the states on free atoms' orbitals, made orthogonal by Löwdin's method, and our own script averages over energy, so counts and shares are approximate.", "A shell's centre is the mean energy of the middle 80% of its filled states, over all its element's atoms, and its marks are the means around their 10% and 90% points. Its count includes its share of the bonds, so a formally empty shell has one too.", "Energies are from the valence-band top, and states are counted down to −12 eV, or −17 for Ge 4s, Ge 4p, Te 5s and Te 5p. A shell may have gaps between its marks, so its centre is a mean and needn't be a level. Weight in a distant band can pull a mark far out, and the centre too.", "The shares of the highest filled and the lowest empty state are means over any states that are degenerate with them. Those within 0.3 eV can differ, since a flatter band nearby can outweigh that state.", "The rest of the states lies in shells that aren't named, such as most elements' outer s, or in no orbital, as between the atoms. Most metals' empty p shells aren't projected on, so their neighbours' counts and shares take in part of that weight.", "These states are calculated without spin–orbit coupling, which would split Te 5p."], "caution": "The crystal's structure or ground state is in some doubt; see the notes after the results.", "structure": {"cell": {"a": 6.168, "b": 6.208, "c": 11.128}, "sites": [["Co", "8c", 0, 0.1105, 0.1108], ["Ge", "8c", 0.1631, 0.2256, 0.9315], ["Te", "8c", 0.1184, 0.0093, 0.6755]], "relaxed_in": "r²SCAN", "starting_structure": "a calculated one from the Materials Project"}, "values": {"filled_shells": {"Co 3d": {"electrons_per_atom": 8.0, "centre_eV": -1.58, "lower_mark_eV": -3.4, "upper_mark_eV": -0.7}, "Ge 4s": {"electrons_per_atom": 1.6, "centre_eV": -8.13, "lower_mark_eV": -10.8, "upper_mark_eV": -3.5}, "Ge 4p": {"electrons_per_atom": 2.6, "centre_eV": -3.28, "lower_mark_eV": null, "upper_mark_eV": -0.9}, "Te 5s": {"electrons_per_atom": 1.8, "centre_eV": -11.68, "lower_mark_eV": -13.3, "upper_mark_eV": -6.6}, "Te 5p": {"electrons_per_atom": 4.1, "centre_eV": -3.58, "lower_mark_eV": -7.1, "upper_mark_eV": -0.9}}, "shares_within_0.3_eV_of_the_valence_band_top_percent": {"Co 3d": 39, "Te 5p": 31, "Ge 4p": 24, "Ge 4s": 2, "Te 5s": 1, "the rest": 4}, "shares_within_0.3_eV_of_the_conduction_band_bottom_percent": {"Co 3d": 64, "Te 5p": 19, "Ge 4p": 5, "Ge 4s": 5, "Te 5s": 2, "the rest": 4}, "shares_of_the_highest_filled_state_percent": {"Te 5p": 39, "Ge 4p": 28, "Co 3d": 27, "Ge 4s": 1, "the rest": 5}, "shares_of_the_lowest_empty_state_percent": {"Co 3d": 66, "Te 5p": 20, "Ge 4s": 4, "Ge 4p": 3, "Te 5s": 2, "the rest": 4}}, "ground_state": {"method": "r²SCAN", "program": "our DFT code", "energy_above_hull_meV_per_atom": 18, "magnetic_order": "none"}, "notes_on_the_results": {"notes": ["Part of Ge 4p lies far down, among the s bands, which pull its lower mark down to −8.8 eV, so that isn't given as a value.", "The remaining notes are on the crystal's structure and ground state.", "The ground state's band edges weren't searched for again with spin–orbit coupling, so its gap with that may be too wide.", "In r²SCAN, a gap as narrow as this crystal's is often half the real one, or less."]}, "run_times": {"this_property": ["Our DFT code, r²SCAN single point with density of states (24 atoms, 75 k-points, 405-point k-mesh for the density of states): 52 s on 16 vCPUs (AMD EPYC)."]}}